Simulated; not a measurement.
{"film": "amorphous Sn–Zn oxide (Sn:Zn = 1:1)", "defect": "a proton", "series": "Protons in whole cells of amorphous oxides, from film to film", "method": "Plane-wave PAW DFT in our DFT code, at the one k-point (¼, ¼, ¼) and at the film's own fixed lattice. r²SCAN found the structures, with the middle of a smooth cutoff at 330 eV in the searches and then at 540 eV. HSE06, DD-PBE0 and HISS are single points at those structures, at 510 eV. DD-PBE0 has 1/ε∞ = 0.263 of exact exchange, by the film's calculated ε∞, and HISS is a double range-separated hybrid. An even number of electrons was relaxed without spin, and then tested for a lower magnetic state in r²SCAN, but not in the hybrids. \"HSE06, relaxed\" has each structure converged again in HSE06. The search alone was at the k-point (½, ½, ½). A site is named by the metals about its O in the perfect film. The proton was relaxed from three starts on every O, and from more on the lower ones, with no anneal of the film. The hydride was relaxed in holes throughout the cell, and again about the lowest. A minimum or a hop wasn't kept if its atoms that move over 0.5 Å are 20 or more, and form a chain across the cell, and so join their own images. A glass can relax for good when it's disturbed. So at low or limiting minima the defect was undone and the film relaxed, and any gain of over 0.05 eV was added back there, and at each minimum that is nearer to that film than to the first. That test can miss a gain, so a low site may still owe some of its depth to one. It can also find a gain that a form hadn't taken, which puts that form too high. At −1, H was also searched throughout the cell as a hydroxyl beside two electrons that metals trap, mostly by drawing two metals together as the O between them made way, or by making room for a lone pair on any Sn, Sb or Ge. That search was at (¼, ¼, ¼), and passed over any form whose undoing left the glass itself lower. Each such form has its own correction for images. It had no hops, so how fast it arises is unknown. The table's energies are r²SCAN single points at 540 eV on the search's structures. An O's lowest minimum may also be one that the search for hops came upon, and the low sites were searched hardest. The cell's lowest were relaxed again at 540 eV. A formation energy has the Fermi level at the same method's conduction edge, with the atoms at rest, counts O from ½O₂ and H from ½H₂, and has Kumagai and Oba's correction for a charge's images, as the mean over the cell's converged structures at that charge. The level is the Fermi level at which the lowest forms that were found at the two charges tie, wherever they lie in the cell. It's counted from that edge, so one in the gap is negative. Lengths, charges and harmonic wavenumbers are r²SCAN's. A metal counts as bonded to O and to H within 2.6 and 2.35 Å for Sn and 2.5 and 2.25 Å for Zn. A bond to O is broken or made if it passes that by 0.15 Å on both sides.", "film's_making": "The film is modelled by 6 cubic and periodic cells of 155 atoms, with no surface and no hydrogen of their own. They're fully oxidised (Sn at +4, Zn at +2), so no cation dopes them, and they have no carriers. A learned potential cooled each from a melt, at 30 K/ps from 1,900 to 700 K, at no pressure. Its cations began mixed at random, and cells so small can't show whether they would separate. r²SCAN relaxed the cells to zero pressure, though a cube keeps a shear stress, mostly of 1 to 2 GPa, and aged them: it put a vacancy (neutral, and +2) or a proton at each O, or a hydride beside each metal atom, relaxed, undid that and relaxed again, and kept forms that were over 0.04 eV lower with no O–O or metal–metal bond. A wider search can still find lower ones. A sputtered or ALD film isn't made so, and its structure may differ.", "known_errors": "The following tests are of the same methods in amorphous In–Ga–Zn oxides, and not in this film. In six cells of different compositions, r²SCAN's search for the proton went on with more starts at every O and about 70% more hops, which lowered the lowest site in one, by 0.06 eV. An anneal by a learned potential, of 32 ps at up to 900 K, then led to a deeper site in two, by 0.12 and 0.18 eV (9 and 15% of the long-range barrier), or in all six, by up to 0.5, if changes that span the cell count. None of those cells was of lowered density. Some of a site's depth in a hybrid may be a gain of the film's that r²SCAN lacks. The remaining tests were of defects at single sites in such films. Forms in five compositions were relaxed again in cells eight times as large, in r²SCAN at the lower cutoff and with no new search. Some bare vacancies then gave their electrons to the band, and fell by 0.4 to 1.5 eV (30% of r²SCAN's gap or more), so the small cell can hold forms that a film wouldn't. They were all three neutral ones whose filled level lay within 0.3 eV of the conduction edge, three of 13 from there to 0.7, and seven of nine at +1 within 0.6, but none of 13 deeper forms. With electrons kept at the defect, 39 levels moved by 0.05 eV (root mean square; 4% of that gap), and 81 formation energies by 0.06, but 20 others, in which more than five atoms move over 0.5 Å, by 0.18 (15%). At the same structures, 16 r²SCAN levels differed in VASP by 0.04 eV, and 40 formation energies by 0.07 (root mean squares; 3 and 5% of the gap). From each method's conduction edge, 29 levels lay on average 0.57 eV higher in r²SCAN than in the RPA with G₀W₀'s edge, and 0.40 higher in HSE06 (19 and 14% of G₀W₀'s gap). DD-PBE0's and HISS's differed from the RPA's by 2 and 5% of it (root mean squares), though their gaps are 17% wider. Those tests were made before the hydroxyl was searched at −1. With about twice the starts its energy stayed within 0.05 eV at 17 of 24 sites, fell at six, by up to 0.3 eV (about 25% of r²SCAN's gap), and rose at one, by 0.4. A site then also starts from the whole cell's other minima, which lowered about one in eight, by a median of 0.3 eV and up to 1.2. Others may be missed by as much. In cells eight times as large, 20 forms with two electrons trapped beside one H were relaxed again too. Five of the nine whose filled level lay over r²SCAN's conduction edge or within 0.3 eV of it gave them to the band, but none of 11 deeper ones. With their electrons kept, their levels moved by 0.05 eV (root mean square; 3% of r²SCAN's gap). With the hydroxyl, 13 r²SCAN levels differed in VASP by 0.02 eV (2% of the gap), and 11 lay on average 0.57 eV over the RPA's, HSE06's 0.36 over, DD-PBE0's 0.04 under and HISS's 0.06 over (19, 12, 1 and 2% of G₀W₀'s gap). The correction for images puts its whole charge at the H, which by a model of two point charges lowers its level by about 0.02 eV.", "lab_check": "Nothing that this method gives for defects in this film has been checked against measurements. Against six measured amorphous oxides with Sn or Mg, HSE06's gaps were on average 31% too narrow, and HISS's and DD-PBE0's 12 and 15% off (root mean squares). What follows is of the same method in oxides of In, Ga and Zn alone. We found no measured thermodynamic level or formation energy of this defect in an amorphous film, so those and their trends with composition are unchecked. r²SCAN and HSE06 make H a shallow donor in crystalline ZnO, In₂O₃ and β-Ga₂O₃, as H or muonium is observed to be, while DD-PBE0 and HISS put its (+1/−1) level 0.3 eV under β-Ga₂O₃'s conduction edge. In dense amorphous InGaZnO₄ each method makes the lowest H⁺ stabler than the lowest H⁻ up to the conduction edge, in all eight cells, and in HSE06 no neutral atom was stable at any of 58 sites, as measured carriers and muons imply. A hydroxyl beside two trapped electrons, which was searched after that check, is stabler than the cell's lowest H⁺ at the edge in one of them in DD-PBE0 and HISS, and in none in r²SCAN or HSE06. With no bar set, H⁻'s filled level there (at the 50 or so sites where it stood out from the valence band) was on average 27% shallower in HSE06 than a measured state that grows with H but may be OH's, and 3 to 6% deeper in HISS and DD-PBE0. Five of hydrogen's harmonic wavenumbers in crystalline ZnO and In₂O₃ were 5.3% from measured ones in r²SCAN (root mean square, with the stretches' anharmonicity taken out), which just misses our bar of 5%. HSE06's gap of amorphous InGaZnO₄ is 21% under measured ones, and DD-PBE0's and HISS's are 8 to 9% over.", "cell": {"name": "cell 6", "atoms": "Sn31 Zn31 O93", "side_Å": 12.39, "film's_density_g/cm³": 6.2, "defects_per_cm³": "5e+20"}, "table_in_r²SCAN": {"columns": "the O and its metals; and at its lowest minimum, H's distances to that O and to the next in Å, the furthest move of an atom of the film in Å, and the energy. Energies are in eV, over the table's lowest.", "rows": ["62 Sn2Zn 0.994 1.72 0.4 0.56", "63 Sn2Zn 0.976 2.15 1.0 0.84", "64 SnZn3 0.972 2.14 0.8 0.84", "65 Sn2Zn 1.010 1.62 0.3 0.59", "66 Sn2Zn 0.982 2.13 0.4 1.32", "67 SnZn3 0.973 2.24 0.8 0.99", "68 Sn2Zn 1.006 1.75 0.7 0.83", "69 SnZn2 0.969 2.30 0.7 0.42", "70 SnZn2 0.999 1.79 0.5 0.76", "71 Sn3Zn 1.047 1.47 0.4 0.87", "72 Sn3Zn 0.996 1.63 0.4 1.35", "73 Sn3Zn 1.030 1.54 0.3 1.41", "74 SnZn3 0.982 1.84 1.3 0.84", "75 Sn2Zn 0.999 1.63 0.2 0.80", "76 Sn2Zn2 0.970 2.48 1.1 1.12", "77 Sn2Zn 1.006 1.64 0.7 0.84", "78 Sn2Zn 0.987 1.88 0.7 0.55", "79 Sn3 0.976 2.49 0.4 0.98", "80 SnZn3 0.976 2.36 0.4 1.41", "81 Sn3 0.980 1.91 0.4 1.48", "82 Sn2Zn 1.010 1.62 1.0 0.52", "83 Sn2Zn 0.978 2.05 0.3 0.83", "84 Sn2Zn2 0.994 1.61 0.6 0.62", "85 SnZn2 1.006 1.65 0.6 0.90", "86 Sn2Zn 0.974 2.30 0.7 0.88", "87 Sn2Zn 0.972 2.37 0.3 1.24", "88 Sn2Zn2 0.970 2.17 1.1 1.19", "89 Sn2Zn2 0.966 2.22 0.4 1.15", "90 Sn2Zn2 1.003 1.70 0.5 1.19", "91 Sn3 1.073 1.35 0.6 0.95", "92 SnZn3 1.004 1.63 1.0 1.22", "93 SnZn3 1.000 1.57 0.3 0.53", "94 Sn3 1.031 1.53 0.2 0.63", "95 SnZn3 0.982 1.91 0.7 0.46", "96 SnZn3 0.968 2.32 0.3 1.07", "97 Zn4 1.002 1.65 0.8 0.61", "98 Sn2Zn 0.985 2.22 0.2 1.03", "99 Zn3 0.999 1.59 0.5 0.14", "100 Sn4 1.031 1.46 0.3 1.12", "101 Sn3 1.015 1.59 0.4 1.53", "102 Sn2Zn 0.976 2.24 0.4 0.71", "103 Sn2 1.013 1.55 0.6 0.00", "104 Sn2Zn 0.996 1.65 0.4 1.14", "105 Sn3 0.977 2.03 1.0 0.38", "106 Sn2Zn 0.983 1.93 0.2 0.65", "107 Sn2Zn2 0.973 2.24 0.6 0.64", "108 Sn2Zn 0.980 2.12 0.6 0.93", "109 Sn2Zn2 0.994 1.78 0.9 0.95", "110 Sn2Zn 1.018 1.51 1.0 0.68", "111 Sn2Zn 0.989 1.78 0.5 1.30", "112 Sn2Zn 0.973 1.93 1.2 1.07", "113 SnZn4 0.989 1.76 0.7 0.88", "114 SnZn2 0.977 1.86 0.3 0.10", "115 Sn3 0.986 2.13 0.5 1.15", "116 Sn2Zn 0.976 2.28 0.3 0.81", "117 Sn2Zn 1.009 1.59 0.3 1.03", "118 Sn2Zn 0.986 2.02 0.3 0.54", "119 SnZn3 0.995 1.79 0.6 0.89", "120 SnZn3 0.975 2.05 0.8 0.75", "121 Sn2Zn 1.027 1.53 0.4 1.12", "122 SnZn2 1.005 1.63 0.7 0.62", "123 SnZn2 0.987 1.84 0.7 0.64", "124 Sn2Zn 0.988 1.75 0.2 1.45", "125 Sn2Zn 0.973 2.15 0.3 1.13", "126 SnZn3 1.001 1.57 1.4 0.84", "127 Sn2Zn 1.023 1.57 0.6 0.67", "128 Sn3 1.018 1.60 0.5 1.00", "129 Sn2Zn2 0.987 1.91 1.2 0.99", "130 Sn3 1.006 1.75 0.6 0.95", "131 Sn3Zn 1.007 1.68 0.9 0.67", "132 Sn2Zn2 1.045 1.41 0.8 0.77", "133 Sn2Zn2 1.058 1.44 1.3 0.83", "134 Sn2Zn 0.975 2.17 0.2 0.87", "135 Sn2 0.978 2.03 0.7 0.53", "136 Sn2Zn 0.996 1.73 0.2 0.54", "137 SnZn3 1.021 1.46 0.7 0.74", "138 Sn2Zn2 1.008 1.67 0.6 0.66", "139 Sn2Zn2 1.003 1.76 0.5 1.39", "140 Sn2Zn2 0.971 2.14 0.8 1.26", "141 SnZn3 1.028 1.50 1.1 0.81", "142 Sn2Zn 0.990 1.65 0.9 0.25", "143 Sn3Zn 0.996 1.64 0.8 1.61", "145 SnZn2 0.969 2.29 1.0 1.08", "146 Sn2Zn 0.996 1.55 1.0 0.89", "147 SnZn3 1.005 1.66 1.2 0.92", "148 Sn3Zn 1.002 1.57 0.6 1.91", "149 Sn2Zn 0.978 1.81 0.7 0.88", "150 SnZn2 0.976 2.13 0.2 0.59", "151 Sn2Zn2 0.983 1.76 0.7 0.59", "152 Sn3 1.007 1.75 0.4 0.99", "153 Sn2Zn 0.978 2.27 0.6 0.62", "154 Sn2Zn2 0.991 1.75 0.8 0.86"], "mean_eV": 0.88, "standard_deviation_eV": 0.33, "mean_by_metals_eV": {"SnZn2": "0.64 at 8 sites", "Sn2Zn": "0.85 at 33 sites", "SnZn3": "0.88 at 14 sites", "Sn2Zn2": "0.95 at 15 sites", "Sn3": "1.00 at 10 sites", "Sn3Zn": "1.30 at 6 sites"}}, "O_on_which_no_minimum_was_kept": {"Sn3": 1}, "cell's_gap_eV": {"r²SCAN": 1.15, "HSE06": 2.26, "DD-PBE0": 3.09, "HISS": 3.25, "HSE06, relaxed": 2.33}, "lowest_at_charge_+1": [{"site": "O 103 (Sn2)", "its_metals_in_the_perfect_film_(and_how_many_O_each_has)": "Sn at 1.93 Å (5 O), Sn at 1.99 Å (6 O)", "hydrogen_is": "a hydroxyl", "hydrogen": [{"nearest_O_Å": 1.013, "next_O_Å": 1.55, "between_those_O_Å": 2.55, "nearest_O's_metals": "Sn at 2.02 Å (5 O), Sn at 2.10 Å (6 O)", "Bader_charge_e": 0.65}], "H's_wavenumbers_cm⁻¹": [2765, 1354, 903], "film's_change": {"furthest_move": "Zn by 0.56 Å", "move_over_0.5_Å": "1 Zn", "bonds_made": "1 Zn–O"}, "atoms_within_3.5_Å_xyz": "H 0.00 0.00 0.00; O -0.42 -0.46 0.80; O 0.63 0.45 -1.34; O -1.48 1.96 -0.41; Sn 0.54 -0.02 2.52; Sn -1.87 -1.85 0.20; O -2.08 -0.70 -1.54; O 2.19 0.43 1.51; Sn -0.20 -1.02 -2.49; Zn 2.54 0.21 -1.05; O -0.45 -2.58 -1.10; O 1.01 2.71 0.28; Sn 0.00 2.49 -1.58; Zn -0.89 2.50 1.44; O 0.12 1.85 2.97", "formation_energy_eV": {"r²SCAN": -1.38, "HSE06": -1.23, "DD-PBE0": -0.88, "HISS": -0.88, "HSE06, relaxed": -1.17}}, {"site": "O 114 (SnZn2)", "its_metals_in_the_perfect_film_(and_how_many_O_each_has)": "Zn at 1.90 Å (4 O), Sn at 2.01 Å (6 O), Zn at 2.10 Å (5 O)", "hydrogen_is": "a hydroxyl", "hydrogen": [{"nearest_O_Å": 0.977, "next_O_Å": 1.87, "between_those_O_Å": 2.77, "nearest_O's_metals": "Zn at 1.97 Å (5 O), Sn at 2.14 Å (6 O), Zn at 2.36 Å (5 O)", "Bader_charge_e": 0.6}], "H's_wavenumbers_cm⁻¹": [3482, 994, 836], "film's_change": {"furthest_move": "Zn by 0.26 Å"}, "atoms_within_3.5_Å_xyz": "H 0.00 0.00 0.00; O 0.10 0.78 0.58; O 0.29 -1.79 -0.45; O -0.09 0.21 -2.25; Zn -0.53 0.00 2.29; Zn 2.44 1.03 0.49; O -2.60 0.77 0.11; O -0.59 -1.96 1.84; Sn -1.37 2.33 0.52; Sn 1.29 -1.21 -2.19; O 2.23 -0.65 1.75; Sn -2.20 0.44 -1.89; Sn -1.56 -2.52 0.09; O -1.16 2.39 -1.58; Sn 1.81 -2.42 0.87; O 2.42 1.48 -1.44; O 2.75 -1.35 -0.86; O -2.43 -1.50 -1.42; Sn 0.78 2.06 -2.35", "formation_energy_eV": {"r²SCAN": -1.27, "HSE06": -1.13, "DD-PBE0": -0.79, "HISS": -0.81, "HSE06, relaxed": -1.08}}, {"site": "O 142 (Sn2Zn)", "its_metals_in_the_perfect_film_(and_how_many_O_each_has)": "Zn at 1.96 Å (4 O), Sn at 2.05 Å (6 O), Sn at 2.07 Å (5 O)", "hydrogen_is": "a hydroxyl", "hydrogen": [{"nearest_O_Å": 0.987, "next_O_Å": 1.68, "between_those_O_Å": 2.66, "nearest_O's_metals": "Zn at 1.97 Å (4 O), Sn at 2.05 Å (6 O)", "Bader_charge_e": 0.62}], "H's_wavenumbers_cm⁻¹": [3240, 1233, 718], "film's_change": {"furthest_move": "Sn by 0.86 Å", "move_over_0.5_Å": "1 Sn and 1 O", "bonds_broken": "2 Sn–O", "bonds_made": "1 Sn–O and 2 Zn–O"}, "atoms_within_3.5_Å_xyz": "H 0.00 0.00 0.00; O -0.50 0.84 -0.11; O 0.92 -1.40 0.03; Zn 0.91 1.96 -0.90; Sn -0.71 -2.43 0.59; Sn -2.19 0.99 1.04; O -2.19 -1.13 1.05; O 1.91 0.74 1.86; Zn 1.86 -1.24 1.83; O 2.57 0.93 -0.96; Sn 2.59 -1.21 -1.13; O -1.35 -2.47 -1.30; O -1.22 0.78 2.82; O 0.05 -2.07 2.47; O -1.73 -0.11 -2.95", "formation_energy_eV": {"r²SCAN": -1.12, "HSE06": -0.92, "DD-PBE0": -0.57, "HISS": -0.5, "HSE06, relaxed": -0.88}}], "lowest_H⁻_at_charge_−1,_from_162_starts": [{"hydrogen_is": "H on metal", "hydrogen": [{"nearest_O_Å": 2.566, "its_metals": "Zn at 1.68 Å (3 O), Sn at 1.81 Å (5 O)", "Bader_charge_e": -0.44}], "H's_wavenumbers_cm⁻¹": [1780, 916, 688], "film's_change": {"furthest_move": "O by 0.69 Å", "move_over_0.5_Å": "1 O and 1 Zn", "bonds_broken": "1 Sn–O and 2 Zn–O", "bonds_made": "2 Zn–O"}, "atoms_within_3.5_Å_xyz": "H 0.00 0.00 0.00; Zn 1.02 -1.23 0.52; Sn 0.07 1.58 -0.89; O -1.93 1.50 -0.78; O 1.46 0.74 2.03; O 1.15 -2.14 -1.10; O 2.15 1.48 -0.83; O -0.12 0.44 -2.72; O -1.67 0.73 2.10; O 0.23 -1.93 2.13; O 0.23 2.88 0.72; Zn -1.72 -1.25 2.27; Sn -0.07 2.00 2.54; O 2.95 -1.07 0.93; O -3.14 -1.00 0.57; Sn -3.21 1.02 0.69; Sn 3.18 1.01 0.95", "formation_energy_eV": {"r²SCAN": 1.17, "HSE06": 1.0, "DD-PBE0": 0.62, "HISS": 0.48, "HSE06, relaxed": 0.93}}, {"hydrogen_is": "H on metal", "hydrogen": [{"nearest_O_Å": 2.543, "its_metals": "Zn at 1.69 Å (4 O), Sn at 1.81 Å (5 O)", "Bader_charge_e": -0.44}], "H's_wavenumbers_cm⁻¹": [1765, 946, 693], "film's_change": {"furthest_move": "Zn by 0.48 Å", "bonds_made": "1 Zn–O"}, "atoms_within_3.5_Å_xyz": "H 0.00 0.00 0.00; Zn 1.06 -1.19 0.56; Sn 0.10 1.58 -0.89; O -1.90 1.52 -0.74; O 1.48 0.71 2.01; O 1.20 -2.10 -1.07; O 2.17 1.44 -0.82; O -0.09 0.46 -2.72; O -1.65 0.74 2.12; O 0.25 -1.92 2.14; O 0.27 2.88 0.71; Zn -1.72 -1.25 2.28; Sn -0.02 2.00 2.53; O -3.11 -0.99 0.55; O 3.01 -1.08 0.99; Sn -3.20 1.02 0.72", "formation_energy_eV": {"r²SCAN": 1.18, "HSE06": 1.02, "DD-PBE0": 0.65, "HISS": 0.49, "HSE06, relaxed": 0.93}}], "level_(+1/−1)_with_H⁻_alone_at_−1,_from_the_conduction_edge_eV": {"r²SCAN": 1.27, "HSE06": 1.11, "HISS": 0.68, "HSE06, relaxed": 1.05}, "methods_agree_on_its_sign": true, "lowest_hydroxyls_beside_two_trapped_electrons_at_charge_−1,_from_376_starts": [{"hydrogen_is": "a hydroxyl", "hydrogen": [{"nearest_O_Å": 0.987, "next_O_Å": 1.71, "between_those_O_Å": 2.69, "nearest_O's_metals": "Zn at 1.99 Å (5 O), Zn at 2.06 Å (4 O), Sn at 2.30 Å (6 O)", "Bader_charge_e": 0.6}], "trapped_electrons": {"of_the_highest_filled_level": "Sn with 4 O has 20% (and gains 0.64 e)"}, "H's_wavenumbers_cm⁻¹": [3241, 1104, 1004], "film's_change": {"furthest_move": "O by 1.50 Å", "move_over_0.5_Å": "3 O", "bonds_broken": "2 Sn–O and 1 Zn–O", "bonds_made": "1 Sn–O and 2 Zn–O"}, "atoms_within_3.5_Å_xyz": "H 0.00 0.00 0.00; O -0.97 -0.18 -0.04; O 1.70 0.10 0.12; Zn -1.10 -1.19 -1.84; O 0.41 -2.26 0.89; Zn -1.99 1.39 0.61; Sn -1.06 -1.37 1.93; Sn 1.60 1.79 -1.13; Zn 1.79 0.40 2.03; Sn 2.03 -1.85 -0.39; O 0.67 -1.95 -2.01; O -0.63 2.75 1.09; O 0.44 -0.53 3.10; O -2.11 0.32 2.41", "notes": ["Here, in r²SCAN, HSE06, HISS and relaxed HSE06, the highest filled level lies over the conduction edge or within 0.3 eV of it, so in a larger cell the band may take its electrons.", "The film doesn't go back once this form is undone, but in r²SCAN stays 1.31 eV over where it began, which could hide a gain of its own."]}, {"hydrogen_is": "a hydroxyl", "hydrogen": [{"nearest_O_Å": 0.981, "next_O_Å": 1.81, "between_those_O_Å": 2.79, "nearest_O's_metals": "Zn at 2.05 Å (5 O), Zn at 2.06 Å (5 O), Sn at 2.31 Å (5 O)", "Bader_charge_e": 0.59}], "trapped_electrons": {"of_the_highest_filled_level": "Sn with 5 O has 20% (and gains 0.73 e), Sn with 5 O has 10% (and gains 0.41 e)", "closest_of_those_metals": "Sn–Sn at 2.95 Å, against 3.16 in the perfect film"}, "H's_wavenumbers_cm⁻¹": [3387, 1051, 971], "film's_change": {"furthest_move": "O by 1.21 Å", "move_over_0.5_Å": "7 O, 1 Sn and 1 Zn", "bonds_broken": "4 Sn–O and 2 Zn–O", "bonds_made": "1 Sn–O and 4 Zn–O"}, "notes": ["Here, in r²SCAN, the highest filled level lies over the conduction edge or within 0.3 eV of it, so in a larger cell the band may take its electrons.", "The film doesn't go back once this form is undone, but in r²SCAN stays 0.11 eV over where it began, which could hide a gain of its own."]}, {"hydrogen_is": "a hydroxyl", "hydrogen": [{"nearest_O_Å": 0.968, "next_O_Å": 2.27, "between_those_O_Å": 3.11, "nearest_O's_metals": "Zn at 1.94 Å (3 O), Sn at 2.07 Å (6 O)", "Bader_charge_e": 0.58}], "trapped_electrons": {"of_the_highest_filled_level": "Zn with 3 O has 16% (and gains 0.38 e), Zn with 3 O has 15% (and gains 0.39 e), Zn with 3 O has 15% (and gains 0.37 e)", "closest_of_those_metals": "Zn–Zn at 2.49 Å, against 3.12 in the perfect film"}, "H's_wavenumbers_cm⁻¹": [3688, 1024, 556], "film's_change": {"furthest_move": "O by 2.22 Å", "move_over_0.5_Å": "1 O and 1 Zn", "bonds_broken": "4 Zn–O", "bonds_made": "1 Sn–O"}, "atoms_within_3.5_Å_xyz": "H 0.00 0.00 0.00; O 0.89 0.32 0.22; O -2.07 -0.43 0.81; O -0.98 2.11 -0.43; Zn 2.18 -1.09 0.58; Sn 1.02 2.21 -0.61; Zn -0.64 -0.64 2.58; O 0.81 1.09 -2.45; O -0.74 1.33 2.47; Sn -2.27 1.59 1.05; O -1.84 -0.23 -2.35; O 1.27 -1.42 2.34; Zn -1.39 1.65 -2.23; O 0.26 -2.33 -2.23; Zn -1.08 -3.06 0.19; Sn -3.26 -0.68 -0.94", "notes": ["Here, in r²SCAN, the highest filled level lies over the conduction edge or within 0.3 eV of it, so in a larger cell the band may take its electrons.", "The film doesn't go back once this form is undone, but in r²SCAN stays 0.15 eV over where it began, which could hide a gain of its own."]}], "methods_agree_on_that_one's_sign": true, "note_on_it": "In r²SCAN it rests on a shallow trap, whose electrons the band may take in a larger cell.", "notes": ["The defect was undone at 47 minima of charge +1, and the film gained under 0.05 eV at each.", "The search for hydroxyls at −1 passed over 1 of its lowest traps."], "run_times": ["rough r²SCAN relaxations of a search, in our DFT code, 175 runs (155 to 156 atoms): 83 to 2,645 s each on 4 vCPUs (AMD EPYC, Intel Xeon).", "r²SCAN single points at the search's sites, with the search for lower states, in our DFT code, 4 runs (156 atoms): 70 to 123 s each on one H100.", "r²SCAN relaxation and single point, in our DFT code, 16 runs (155 to 156 atoms): 139 to 555 s each on 8 vCPUs (AMD EPYC, Intel Xeon).", "single points in HSE06, DD-PBE0, HISS, with the search for lower states, in our DFT code, 21 runs (155 to 156 atoms): 38 to 119 s each on one H100.", "HSE06 relaxation and single point, in our DFT code, 13 runs (155 to 156 atoms): 21 to 39 s each on one H100.", "single points in r²SCAN, HSE06, DD-PBE0, HISS, with the search for lower states, in our DFT code (155 atoms): 110 s on one H100.", "single points in HSE06, with the search for lower states, in our DFT code (155 atoms): 39 s on one H100.", "the whole cell's rough r²SCAN force constants, by finite differences, in our DFT code, 13 runs (156 atoms): 110 to 143 s each on one H100.", "r²SCAN saddle search and single point, in our DFT code, 8 runs (156 atoms): 181 to 709 s each on 8 vCPUs (AMD EPYC, Intel Xeon).", "HSE06 saddle search and single point, in our DFT code, 8 runs (156 atoms): 27 to 36 s each on one H100.", "the molecule H₂ in each method, in our DFT code (2 atoms): 148 s on 8 vCPUs (AMD EPYC).", "r²SCAN force constants by finite differences, in our DFT code, 10 runs (156 atoms): 206 to 922 s each on 8 vCPUs (AMD EPYC, Intel Xeon)."]}